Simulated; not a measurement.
{"subject": "A step of wet etching: the Si–O bond of Si(OH)–O at a corner of the prism Si₆O₉, on the edge between its two triangles, whose other corners bear H, attacked in water by HF₂⁻, with 3 further water molecules", "context": "The cluster is a free molecule that stands for one site of SiO₂, with no lattice to hold it. The etchant is met in buffered and dilute HF. Clusters and etchants are crossed systematically, so this needn't be a workable etch, and one step's rate isn't a film's etch rate.", "cluster_smiles": "O[Si:1]12O[SiH]3O[SiH]4O[SiH](O[SiH](O3)O1)O[SiH](O4)[O:2]2", "etchant_smiles": "[F-:3].F", "numbered_atoms": "1 is the centre, 2 leaves it, and 3 or an atom like it attacks. Protons on N, O, S and halogens are free to move, so the names are of the starting forms.", "total_charge": -1, "method": {"search": "A learned potential (OrbMol-v2), with a correction for the solvent that we fitted to DFT, searched at random for the complexes, intermediates and saddles, with protons passing directly or by way of the other molecules. It kept only paths on which the named etchant breaks the named bond, though a water may bind the centre too, and which leave the cluster's other bonds whole. So an attack by another of the molecules, on another bond or on a capping group may be faster. Most of that search ran on a quicker network that we taught to copy the potential, which then refined the lowest. All structures are closed shells, so no path by way of radicals, or of the solid's own electrons and holes, was searched.", "structures_and_vibrations": "B3LYP-D4 in PySCF, in a C-PCM continuum of water with SMD's radii (but at least 2 Å for metals), then converged the lowest candidates, followed each saddle downhill to both its ends by relaxations in short steps, and gave the vibrations, by differences of its forces. Its basis is def2-SVP on H to F, and def2-TZVP on heavier atoms without the main groups' f functions, with diffuse functions on N, chalcogens and halogens. Every structure, vibration and energy here is from DFT or beyond. ", "energies": "Final energies are single points by PySCF, in the def2-TZVPD basis with density fitting, in SMD's continuum of water at 25 °C, with SMD18's radii for Br and I and at least 2 Å for each metal. Elements past Kr have def2's scalar-relativistic core potentials, and there is no other relativity, no spin–orbit coupling and no counterpoise correction. The second continuum is C-PCM, with 1.2 times the van der Waals radii (1.32 Å for H, and at least 2.4 Å for metals) and no surface tensions. The values in a vacuum are on the same structures. There most ions with two or more negative charges don't bind their last electrons, which only the basis holds in. CCSD(T) is a composite estimate of its basis limit in a vacuum, with ωB97M-V's solvation energy added: Hartree–Fock in quadruple zeta, MP2's correlation extrapolated from triple and quadruple zeta (both by PySCF), and Psi4's DLPNO-CCSD(T) less its local MP2 in triple zeta, with its normal cut-offs, but for a tight one on pairs and looser ones on triples. The bases are jun-cc-pV(n+d)Z for H, B to F and Al to Cl, cc-pwCVnZ for the d block, and aug-cc-pwCVnZ less its highest diffuse shell for the heavier p block, with core potentials from Cu on. The d block's outer cores and the heavier p block's d shells are correlated, and other cores are frozen. On 14 small reactions of ours, the local approximation was 0.014 eV (0.6% of their mean size) from canonical CCSD(T) on average, and at most 0.04 eV (3%), and bound every complex a little too weakly.", "charges_and_bond_orders": "Charges, Wiberg's bond orders (both in intrinsic atomic orbitals) and frontier levels are ωB97M-V's in SMD. Atoms are numbered by their lines in that point's own structure, and angles are in degrees.", "free_energies": "A free energy adds to each method's energy the zero-point and thermal terms of a rigid rotor and harmonic oscillator, with Grimme's free-rotor entropy for soft modes, at 1 mol/L. Each state is the lowest arrangement that was found for it, with no symmetry number or entropy of conformers, so values are for one bond. Changes of conformer and of hydrogen bonds, the moves of protons away from an intermediate's centre or within the reactants' and products' complexes, and a metal's uptake of water are all taken to be fast.", "barriers_and_rates": "The barrier is the largest rise in free energy along the path, from the separate reactants, their complex, or any intermediate that is reached before that rise's top. B3LYP-D4, with estimated thermal terms, judges which minima off the path are so reached. But where such a minimum seemed deep enough to raise the barrier, and its way in lay within about 30 kJ/mol of that top, ωB97M-V at 25 °C settles it for all methods. Every method's barrier is along the path that is lowest by ωB97M-V, which needn't be its own lowest. Rates are Eyring's, with no tunnelling or recrossing. The continuum is that of pure water at 25 °C at every temperature, which is a rough stand-in for a hot or concentrated bath, and its own entropy is counted in the energy. Bringing molecules together costs a gas's entropy here, so a barrier from the separate reactants probably grows too fast with temperature, by roughly 15 kJ/mol in 100 K, and these rates give no reliable activation energy."}, "known_errors": "These calculations missed their check against measurements, in every method. On 31 measured rates of molecules in water, ωB97M-V's barriers are 13 kJ/mol (17%) off on average, which is over a hundredfold in rate. It orders 49 of 53 clearly different pairs of molecules' rates rightly, but its differences are about as far off as the measured ones are large. Against 19 etch rates of Si, Ge and their compounds, each taken as one site's barrier, it's 27 kJ/mol (30%) off, and orders only 16 of 21 clear pairs rightly, so it doesn't predict selectivities. Its 22 activation energies are 30 kJ/mol (51%) too low on average. No molecule tested an oxidation, fluoride's attack on Si, or any bond of Si or Ge but Si–O, and nothing tested HfO₂, ZrO₂, a low-k film or any III–V compound but AlN. For Si–O bonds, ωB97M-V's barriers are 13 kJ/mol (19%) too high on average for four methylsiloxanes with H₃O⁺ and OH⁻, but 30 (30%) too low against six etch rates of silica. In our own tests, three new searches in place of the one, with an earlier and less thorough way of following them up, moved 102 barriers by 4 kJ/mol (6%) on average, 13 of them by over 10, and by at most 26. Converging and vibrating the structures again in a triple-zeta basis on every atom moved 21 smaller cases' barriers by 1.2 kJ/mol (1.4%) on average, and by at most 4. The forces leave out the grid's response. Adding it, on a finer grid, moved 34 structures' free energies by 0.3 kJ/mol on average (0.4% of a typical barrier), and by at most 3.", "separate_reactants": {"about": "The zero of every level is the cluster alone at 1 mol/L, and the etchant together with its waters at 1 mol/L, each in the continuum. The etchant's waters are arranged as in a further search, for forms with fewer hydrogen bonds, whose softer vibrations lower the free energy. ", "cluster": {"centre": "Si2", "centre's_charge": 1.96, "centre's_neighbours": [{"atoms": "Si2–O3", "group": "O(Si), which leaves", "length_ang": 1.629, "bond_order": 0.71, "charge": -1.01, "hydrogen_bonds_accepted": 0}, {"atoms": "Si2–O1", "group": "OH", "length_ang": 1.612, "bond_order": 0.81, "charge": -0.89, "hydrogen_bonds_accepted": 0, "angle_from_the_leaving_atom": 112}, {"atoms": "Si2–O15", "group": "O(Si)", "length_ang": 1.639, "bond_order": 0.7, "charge": -1.01, "hydrogen_bonds_accepted": 0, "angle_from_the_leaving_atom": 108}, {"atoms": "Si2–O16", "group": "O(Si)", "length_ang": 1.635, "bond_order": 0.71, "charge": -1.01, "hydrogen_bonds_accepted": 0, "angle_from_the_leaving_atom": 110}], "highest_filled_eV": -11.889, "lowest_empty_eV": 0.736}, "etchant_with_its_waters": {"molecules": "HF₂⁻ + 3 H₂O", "highest_filled_eV": -11.33, "imaginary_modes_counted_as_real_per_cm": ["52i"]}}, "mechanism": "associative: the centre takes a new group, and the bond breaks afterwards", "lowest_path_found": [{"point": "the reactants' complex", "molecules": "Si₆H₆O₁₀ + HF₂⁻ + 3 H₂O", "free_energy_at_25_C_kJ_per_mol": {"ωB97M-V": 24.7, "PBE0-D3(BJ)": 20.3, "r²SCAN-D4": 16.7, "LC-ωPBE-D3(BJ)": 27.0, "ωB97M-V in C-PCM": 23.1}, "energy_without_thermal_terms_by_ωB97M-V_kJ_per_mol": -51.7, "centre": "Si2", "centre's_charge": 1.94, "centre's_neighbours": [{"atoms": "Si2–O16", "group": "O(Si), which leaves", "length_ang": 1.636, "bond_order": 0.69, "charge": -1.01, "hydrogen_bonds_accepted": 0}, {"atoms": "Si2–O1", "group": "OH", "length_ang": 1.602, "bond_order": 0.84, "charge": -0.93, "hydrogen_bonds_accepted": 0, "angle_from_the_leaving_atom": 112}, {"atoms": "Si2–O3", "group": "O(Si)", "length_ang": 1.64, "bond_order": 0.69, "charge": -1.01, "hydrogen_bonds_accepted": 0, "angle_from_the_leaving_atom": 107}, {"atoms": "Si2–O12", "group": "O(Si)", "length_ang": 1.639, "bond_order": 0.71, "charge": -1.01, "hydrogen_bonds_accepted": 0, "angle_from_the_leaving_atom": 108}]}, {"point": "saddle 1", "what": "Between the two ends of its descents, Si2–F17 forms.", "unstable_mode_per_cm": "152i", "that_mode_mostly_changes": ["Si2–F17"], "free_energy_at_25_C_kJ_per_mol": {"ωB97M-V": 47.3, "PBE0-D3(BJ)": 51.5, "r²SCAN-D4": 42.7, "LC-ωPBE-D3(BJ)": 55.9, "ωB97M-V in C-PCM": 49.8}, "energy_without_thermal_terms_by_ωB97M-V_kJ_per_mol": -34.3, "centre": "Si2", "centre's_charge": 1.91, "centre's_neighbours": [{"atoms": "Si2–O16", "group": "O(Si), which leaves", "length_ang": 1.646, "bond_order": 0.67, "charge": -1.0, "hydrogen_bonds_accepted": 0}, {"atoms": "Si2–O1", "group": "OH", "length_ang": 1.634, "bond_order": 0.78, "charge": -0.9, "hydrogen_bonds_accepted": 0, "angle_from_the_leaving_atom": 119}, {"atoms": "Si2–O3", "group": "O(Si)", "length_ang": 1.649, "bond_order": 0.68, "charge": -1.01, "hydrogen_bonds_accepted": 0, "angle_from_the_leaving_atom": 113}, {"atoms": "Si2–O12", "group": "O(Si)", "length_ang": 1.688, "bond_order": 0.62, "charge": -1.02, "hydrogen_bonds_accepted": 0, "angle_from_the_leaving_atom": 100}, {"atoms": "Si2–F17", "group": "F", "length_ang": 2.174, "bond_order": 0.22, "charge": -0.59, "hydrogen_bonds_accepted": 2, "angle_from_the_leaving_atom": 83}]}, {"point": "intermediate 1", "what": "an adduct", "molecules": "Si₆H₆O₁₀F⁻ + HF + 3 H₂O", "free_energy_at_25_C_kJ_per_mol": {"ωB97M-V": 28.7, "PBE0-D3(BJ)": 30.8, "r²SCAN-D4": 22.7, "LC-ωPBE-D3(BJ)": 33.8, "ωB97M-V in C-PCM": 21.5}, "energy_without_thermal_terms_by_ωB97M-V_kJ_per_mol": -51.8, "centre": "Si2", "centre's_charge": 1.91, "centre's_neighbours": [{"atoms": "Si2–O16", "group": "O(Si), which leaves", "length_ang": 1.677, "bond_order": 0.64, "charge": -1.01, "hydrogen_bonds_accepted": 0}, {"atoms": "Si2–O1", "group": "OH", "length_ang": 1.679, "bond_order": 0.7, "charge": -0.86, "hydrogen_bonds_accepted": 1, "angle_from_the_leaving_atom": 121}, {"atoms": "Si2–O3", "group": "O(Si)", "length_ang": 1.786, "bond_order": 0.5, "charge": -1.01, "hydrogen_bonds_accepted": 1, "angle_from_the_leaving_atom": 91}, {"atoms": "Si2–O12", "group": "O(Si)", "length_ang": 1.678, "bond_order": 0.65, "charge": -1.01, "hydrogen_bonds_accepted": 0, "angle_from_the_leaving_atom": 116}, {"atoms": "Si2–F18", "group": "F", "length_ang": 1.718, "bond_order": 0.5, "charge": -0.65, "hydrogen_bonds_accepted": 0, "angle_from_the_leaving_atom": 90}]}, {"point": "saddle 2", "what": "Between the two ends of its descents, Si2–F17 forms and H29 moves from F17 to O19.", "unstable_mode_per_cm": "220i", "that_mode_mostly_changes": ["F17–H29", "Si2–F17", "O19–H29"], "free_energy_at_25_C_kJ_per_mol": {"ωB97M-V": 62.4, "PBE0-D3(BJ)": 71.5, "r²SCAN-D4": 50.4, "LC-ωPBE-D3(BJ)": 74.8, "ωB97M-V in C-PCM": 64.7}, "energy_without_thermal_terms_by_ωB97M-V_kJ_per_mol": -21.8, "centre": "Si2", "centre's_charge": 1.87, "centre's_neighbours": [{"atoms": "Si2–O16", "group": "O(Si), which leaves", "length_ang": 1.716, "bond_order": 0.58, "charge": -1.01, "hydrogen_bonds_accepted": 0}, {"atoms": "Si2–O1", "group": "OH", "length_ang": 1.732, "bond_order": 0.61, "charge": -0.88, "hydrogen_bonds_accepted": 1, "angle_from_the_leaving_atom": 98}, {"atoms": "Si2–O3", "group": "O(Si)", "length_ang": 1.739, "bond_order": 0.56, "charge": -1.02, "hydrogen_bonds_accepted": 0, "angle_from_the_leaving_atom": 98}, {"atoms": "Si2–O12", "group": "O(Si)", "length_ang": 1.729, "bond_order": 0.58, "charge": -1.01, "hydrogen_bonds_accepted": 0, "angle_from_the_leaving_atom": 97}, {"atoms": "Si2–F17", "group": "F", "length_ang": 2.22, "bond_order": 0.2, "charge": -0.58, "hydrogen_bonds_accepted": 1, "angle_from_the_leaving_atom": 178}, {"atoms": "Si2–F18", "group": "F", "length_ang": 1.713, "bond_order": 0.49, "charge": -0.61, "hydrogen_bonds_accepted": 1, "angle_from_the_leaving_atom": 94}], "other_changing_bonds": [{"atoms": "F17–H29", "length_ang": 1.169, "bond_order": 0.38}, {"atoms": "O19–H29", "length_ang": 1.18, "bond_order": 0.45}]}, {"point": "intermediate 2", "what": "an adduct", "molecules": "Si₆H₆O₁₀F₂²⁻ + H₃O⁺ + 2 H₂O", "free_energy_at_25_C_kJ_per_mol": {"ωB97M-V": 56.3, "PBE0-D3(BJ)": 64.4, "r²SCAN-D4": 42.9, "LC-ωPBE-D3(BJ)": 67.2, "ωB97M-V in C-PCM": 61.6}, "energy_without_thermal_terms_by_ωB97M-V_kJ_per_mol": -35.6, "centre": "Si2", "centre's_charge": 1.87, "centre's_neighbours": [{"atoms": "Si2–O16", "group": "O(Si), which leaves", "length_ang": 1.861, "bond_order": 0.44, "charge": -0.97, "hydrogen_bonds_accepted": 1}, {"atoms": "Si2–O1", "group": "OH", "length_ang": 1.767, "bond_order": 0.56, "charge": -0.88, "hydrogen_bonds_accepted": 1, "angle_from_the_leaving_atom": 90}, {"atoms": "Si2–O3", "group": "O(Si)", "length_ang": 1.763, "bond_order": 0.54, "charge": -1.02, "hydrogen_bonds_accepted": 0, "angle_from_the_leaving_atom": 89}, {"atoms": "Si2–O12", "group": "O(Si)", "length_ang": 1.762, "bond_order": 0.53, "charge": -1.03, "hydrogen_bonds_accepted": 0, "angle_from_the_leaving_atom": 91}, {"atoms": "Si2–F17", "group": "F", "length_ang": 1.731, "bond_order": 0.47, "charge": -0.62, "hydrogen_bonds_accepted": 1, "angle_from_the_leaving_atom": 88}, {"atoms": "Si2–F18", "group": "F", "length_ang": 1.725, "bond_order": 0.49, "charge": -0.66, "hydrogen_bonds_accepted": 0, "angle_from_the_leaving_atom": 177}]}, {"point": "saddle 3", "what": "Between the two ends of its descents, Si2–O16 breaks and H30 moves from O19 to O16.", "unstable_mode_per_cm": "624i", "that_mode_mostly_changes": ["O19–H30", "O16–H30"], "free_energy_at_25_C_kJ_per_mol": {"ωB97M-V": 49.0, "PBE0-D3(BJ)": 56.9, "r²SCAN-D4": 35.7, "LC-ωPBE-D3(BJ)": 59.6, "ωB97M-V in C-PCM": 50.4}, "energy_without_thermal_terms_by_ωB97M-V_kJ_per_mol": -34.5, "note": "By ωB97M-V, with the thermal terms, it lies under a neighbouring minimum, and so is no barrier from that side.", "centre": "Si2", "centre's_charge": 1.88, "centre's_neighbours": [{"atoms": "Si2–O16", "group": "OH(Si), which leaves", "length_ang": 1.969, "bond_order": 0.36, "charge": -0.91, "hydrogen_bonds_accepted": 0}, {"atoms": "Si2–O1", "group": "OH", "length_ang": 1.749, "bond_order": 0.58, "charge": -0.88, "hydrogen_bonds_accepted": 1, "angle_from_the_leaving_atom": 88}, {"atoms": "Si2–O3", "group": "O(Si)", "length_ang": 1.75, "bond_order": 0.55, "charge": -1.02, "hydrogen_bonds_accepted": 0, "angle_from_the_leaving_atom": 87}, {"atoms": "Si2–O12", "group": "O(Si)", "length_ang": 1.75, "bond_order": 0.54, "charge": -1.03, "hydrogen_bonds_accepted": 0, "angle_from_the_leaving_atom": 89}, {"atoms": "Si2–F17", "group": "F", "length_ang": 1.717, "bond_order": 0.48, "charge": -0.61, "hydrogen_bonds_accepted": 1, "angle_from_the_leaving_atom": 86}, {"atoms": "Si2–F18", "group": "F", "length_ang": 1.708, "bond_order": 0.5, "charge": -0.65, "hydrogen_bonds_accepted": 0, "angle_from_the_leaving_atom": 177}], "other_changing_bonds": [{"atoms": "O16–H30", "length_ang": 1.207, "bond_order": 0.41}, {"atoms": "O19–H30", "length_ang": 1.216, "bond_order": 0.42}]}, {"point": "the products' complex", "molecules": "Si₆H₇O₁₀F + F⁻ + 3 H₂O", "free_energy_at_25_C_kJ_per_mol": {"ωB97M-V": 17.5, "PBE0-D3(BJ)": 14.8, "r²SCAN-D4": 4.0, "LC-ωPBE-D3(BJ)": 26.0, "ωB97M-V in C-PCM": 16.7}, "energy_without_thermal_terms_by_ωB97M-V_kJ_per_mol": -59.5, "centre": "Si2", "centre's_charge": 1.99, "centre's_neighbours": [{"atoms": "Si2–O16", "group": "OH(Si), which leaves", "length_ang": 3.823, "bond_order": 0, "charge": -0.91, "hydrogen_bonds_accepted": 0}, {"atoms": "Si2–O1", "group": "OH", "length_ang": 1.596, "bond_order": 0.84, "charge": -0.93, "hydrogen_bonds_accepted": 1}, {"atoms": "Si2–O3", "group": "O(Si)", "length_ang": 1.633, "bond_order": 0.71, "charge": -1.02, "hydrogen_bonds_accepted": 0}, {"atoms": "Si2–O12", "group": "O(Si)", "length_ang": 1.634, "bond_order": 0.72, "charge": -1.01, "hydrogen_bonds_accepted": 0}, {"atoms": "Si2–F18", "group": "F", "length_ang": 1.603, "bond_order": 0.64, "charge": -0.57, "hydrogen_bonds_accepted": 0}]}], "barrier": {"at_25_C_kJ_per_mol": {"ωB97M-V": 62.4, "PBE0-D3(BJ)": 71.5, "r²SCAN-D4": 50.4, "LC-ωPBE-D3(BJ)": 74.8, "ωB97M-V in C-PCM": 64.7}, "range_over_the_methods_kJ_per_mol": 24.4, "that_range_as_percent_of_ωB97M-V's_barrier": 39, "by_ωB97M-V_it_runs": "from the separate reactants to saddle 2", "its_parts_by_ωB97M-V_kJ_per_mol": {"energy_in_a_vacuum": -71.4, "the_continuum": 49.6, "zero_point_energy": 13.1, "thermal_enthalpy": -9.0, "minus_T_times_entropy": 80.1}, "the_same_rise_by_the_structures'_B3LYP-D4_kJ_per_mol": 72.3}, "rates": [{"celsius": 25, "barrier_by_ωB97M-V_kJ_per_mol": 62.4, "log10_of_the_rate_per_second_with_1_mol_per_L_of_etchant": {"ωB97M-V": 1.9, "PBE0-D3(BJ)": 0.3, "r²SCAN-D4": 4.0, "LC-ωPBE-D3(BJ)": -0.3, "ωB97M-V in C-PCM": 1.5}, "log10_of_the_dilute_rate_constant_from_the_separate_reactants_by_ωB97M-V_L_per_mol_s": 1.9}, {"celsius": 80, "barrier_by_ωB97M-V_kJ_per_mol": 76.3, "log10_of_the_rate_per_second_with_1_mol_per_L_of_etchant": {"ωB97M-V": 1.6, "PBE0-D3(BJ)": 0.2, "r²SCAN-D4": 3.4, "LC-ωPBE-D3(BJ)": -0.3, "ωB97M-V in C-PCM": 1.2}}], "another_path": {"mechanism": "associative: the centre takes a new group, and the bond breaks afterwards", "points": ["the reactants' complex", "saddle 1", "intermediate 1", {"point": "saddle 4", "what": "Between the two ends of its descents, Si2–F17 forms, H29 moves from F17 to O19, H31 moves from O20 to O1 and H34 moves from O19 to O20.", "unstable_mode_per_cm": "224i", "that_mode_mostly_changes": ["O19–H29", "F17–H29", "Si2–F17"], "free_energy_at_25_C_kJ_per_mol": {"ωB97M-V": 62.8, "PBE0-D3(BJ)": 73.2, "r²SCAN-D4": 52.4, "LC-ωPBE-D3(BJ)": 72.4, "ωB97M-V in C-PCM": 67.8}, "energy_without_thermal_terms_by_ωB97M-V_kJ_per_mol": -22.2, "centre": "Si2", "centre's_charge": 1.87, "centre's_neighbours": [{"atoms": "Si2–O16", "group": "O(Si), which leaves", "length_ang": 1.721, "bond_order": 0.57, "charge": -1.01, "hydrogen_bonds_accepted": 0}, {"atoms": "Si2–O1", "group": "OH", "length_ang": 1.757, "bond_order": 0.57, "charge": -0.85, "hydrogen_bonds_accepted": 2, "angle_from_the_leaving_atom": 95}, {"atoms": "Si2–O3", "group": "O(Si)", "length_ang": 1.742, "bond_order": 0.57, "charge": -1.01, "hydrogen_bonds_accepted": 0, "angle_from_the_leaving_atom": 96}, {"atoms": "Si2–O12", "group": "O(Si)", "length_ang": 1.728, "bond_order": 0.56, "charge": -1.02, "hydrogen_bonds_accepted": 0, "angle_from_the_leaving_atom": 99}, {"atoms": "Si2–F17", "group": "F", "length_ang": 2.133, "bond_order": 0.23, "charge": -0.55, "hydrogen_bonds_accepted": 1, "angle_from_the_leaving_atom": 176}, {"atoms": "Si2–F18", "group": "F", "length_ang": 1.693, "bond_order": 0.52, "charge": -0.64, "hydrogen_bonds_accepted": 0, "angle_from_the_leaving_atom": 95}], "other_changing_bonds": [{"atoms": "F17–H29", "length_ang": 1.149, "bond_order": 0.4}, {"atoms": "O19–H29", "length_ang": 1.198, "bond_order": 0.43}, {"atoms": "O19–H34", "length_ang": 1.021, "bond_order": 0.66}, {"atoms": "O20–H34", "length_ang": 1.567, "bond_order": 0.17}]}, {"point": "intermediate 3", "what": "an adduct", "molecules": "Si₆H₇O₁₀F₂⁻ + 3 H₂O", "free_energy_at_25_C_kJ_per_mol": {"ωB97M-V": 11.6, "PBE0-D3(BJ)": 26.8, "r²SCAN-D4": 8.8, "LC-ωPBE-D3(BJ)": 24.0, "ωB97M-V in C-PCM": 13.4}, "energy_without_thermal_terms_by_ωB97M-V_kJ_per_mol": -79.6, "centre": "Si2", "centre's_charge": 1.89, "centre's_neighbours": [{"atoms": "Si2–O16", "group": "O(Si), which leaves", "length_ang": 1.729, "bond_order": 0.57, "charge": -1.01, "hydrogen_bonds_accepted": 0}, {"atoms": "Si2–O1", "group": "OH₂", "length_ang": 1.979, "bond_order": 0.35, "charge": -0.69, "hydrogen_bonds_accepted": 0, "angle_from_the_leaving_atom": 175}, {"atoms": "Si2–O3", "group": "O(Si)", "length_ang": 1.732, "bond_order": 0.55, "charge": -1.03, "hydrogen_bonds_accepted": 0, "angle_from_the_leaving_atom": 97}, {"atoms": "Si2–O12", "group": "O(Si)", "length_ang": 1.748, "bond_order": 0.56, "charge": -1.02, "hydrogen_bonds_accepted": 0, "angle_from_the_leaving_atom": 96}, {"atoms": "Si2–F17", "group": "F", "length_ang": 1.735, "bond_order": 0.47, "charge": -0.62, "hydrogen_bonds_accepted": 1, "angle_from_the_leaving_atom": 90}, {"atoms": "Si2–F18", "group": "F", "length_ang": 1.694, "bond_order": 0.51, "charge": -0.64, "hydrogen_bonds_accepted": 0, "angle_from_the_leaving_atom": 94}]}, {"point": "saddle 5", "what": "Between the two ends of its descents, H33 moves from O1 to O21 and H34 moves from O21 to O19.", "unstable_mode_per_cm": "658i", "that_mode_mostly_changes": ["O21–H34", "O19–H34"], "free_energy_at_25_C_kJ_per_mol": {"ωB97M-V": 53.0, "PBE0-D3(BJ)": 59.4, "r²SCAN-D4": 37.6, "LC-ωPBE-D3(BJ)": 59.8, "ωB97M-V in C-PCM": 61.5}, "energy_without_thermal_terms_by_ωB97M-V_kJ_per_mol": -30.5, "note": "By ωB97M-V, with the thermal terms, it lies under a neighbouring minimum, and so is no barrier from that side.", "centre": "Si2", "centre's_charge": 1.87, "centre's_neighbours": [{"atoms": "Si2–O16", "group": "O(Si), which leaves", "length_ang": 1.767, "bond_order": 0.54, "charge": -1.01, "hydrogen_bonds_accepted": 0}, {"atoms": "Si2–O1", "group": "OH", "length_ang": 1.803, "bond_order": 0.52, "charge": -0.85, "hydrogen_bonds_accepted": 1, "angle_from_the_leaving_atom": 176}, {"atoms": "Si2–O3", "group": "O(Si)", "length_ang": 1.773, "bond_order": 0.53, "charge": -1.03, "hydrogen_bonds_accepted": 0, "angle_from_the_leaving_atom": 92}, {"atoms": "Si2–O12", "group": "O(Si)", "length_ang": 1.754, "bond_order": 0.53, "charge": -1.03, "hydrogen_bonds_accepted": 0, "angle_from_the_leaving_atom": 93}, {"atoms": "Si2–F17", "group": "F", "length_ang": 1.78, "bond_order": 0.43, "charge": -0.61, "hydrogen_bonds_accepted": 1, "angle_from_the_leaving_atom": 87}, {"atoms": "Si2–F18", "group": "F", "length_ang": 1.715, "bond_order": 0.49, "charge": -0.66, "hydrogen_bonds_accepted": 0, "angle_from_the_leaving_atom": 90}], "other_changing_bonds": [{"atoms": "O1–H33", "length_ang": 1.445, "bond_order": 0.24}, {"atoms": "O19–H34", "length_ang": 1.183, "bond_order": 0.45}, {"atoms": "O21–H33", "length_ang": 1.059, "bond_order": 0.6}, {"atoms": "O21–H34", "length_ang": 1.24, "bond_order": 0.4}]}, "intermediate 2", "saddle 3", "the products' complex"], "barrier_at_25_C_kJ_per_mol": {"ωB97M-V": 62.8, "PBE0-D3(BJ)": 73.2, "r²SCAN-D4": 52.4, "LC-ωPBE-D3(BJ)": 72.4, "ωB97M-V in C-PCM": 67.8}}, "net_reaction": {"about": "That bond's reaction with the neutral reagent, between separate molecules in the continuum with no explicit water, each at 1 mol/L but for water, which is pure. Against eight measured equilibria, ωB97M-V's net reactions are 28 kJ/mol (109%) too favourable for the four in which HF replaces a borate's OH, and 6 (47%) off on average for the rest. Against the NBS tables (Wagman et al., J. Phys. Chem. Ref. Data 11, Suppl. 2, 1982), ωB97M-V in SMD hydrates a lone HF 14 kJ/mol (43%) too weakly, and a water 4 kJ/mol (16%) too strongly, which by itself makes the side with HF too high.", "smiles": "F + O[Si]12O[SiH]3O[SiH]4O[SiH](O3)O[SiH](O[SiH](O4)O1)O2 >> O[SiH]1O[SiH]2O[SiH](O1)O[SiH]1O[SiH](O2)O[Si](O)(F)O1", "free_energy_at_25_C_kJ_per_mol": {"ωB97M-V": -13.9, "PBE0-D3(BJ)": -16.5, "r²SCAN-D4": -22.1, "LC-ωPBE-D3(BJ)": -8.9, "CCSD(T)": -15.7, "ωB97M-V in C-PCM": -11.0}, "energy_without_thermal_terms_by_ωB97M-V_kJ_per_mol": -51.8}, "other_saddles_or_held_points": {"about": "These are the structures' own B3LYP-D4 energies, with no thermal terms, above the reactants' complex. None is on the paths above.", "list": [{"between": ["the products' complex", "intermediate 3"], "is_a_saddle": true, "energy_kJ_per_mol": 47.9, "changing_bonds_ang": ["Si–O 1.98", "O–H 1.21", "O–H 1.21"]}, {"between": ["the products' complex", "intermediate 1"], "is_a_saddle": true, "energy_kJ_per_mol": 62.4, "changing_bonds_ang": ["Si–O 2.25", "O–H 1.26", "F–H 1.45", "O–H 1.03", "O–H 1.17"]}]}, "starts_in_the_search": 9862, "series": ["SiOH with three bridges to a siloxane cage, in which what changes is the cage", "Si(OH)–O at a corner of the prism Si₆O₉, on the edge between its two triangles, whose other corners bear H with each etchant"], "structures_ang": {"the separate cluster": ["O -0.944 -2.600 2.457", "Si -0.558 -1.480 1.365", "O 0.094 -2.146 0.029", "Si 0.745 -1.640 -1.383", "O -0.365 -0.723 -2.177", "Si -0.638 0.900 -2.189", "O 0.791 1.589 -1.754", "Si 2.067 1.010 -0.892", "O 1.995 -0.626 -1.045", "O 1.855 1.397 0.682", "Si 0.745 1.166 1.860", "O -0.700 1.759 1.345", "Si -1.958 1.045 0.561", "O -1.756 1.251 -1.049", "O -1.833 -0.558 0.904", "O 0.513 -0.452 2.049", "H -1.411 -3.411 2.204", "H 1.170 -2.788 -2.175", "H -1.091 1.366 -3.493", "H 3.335 1.547 -1.371", "H 1.186 1.798 3.096", "H -3.242 1.594 0.977"], "the reactants' complex": ["O -0.661 1.236 2.836", "Si 0.283 0.700 1.658", "O -0.263 1.107 0.166", "Si 0.499 1.585 -1.203", "O 0.722 0.275 -2.160", "Si 1.407 -1.201 -2.021", "O 2.992 -1.022 -1.630", "Si 3.772 -0.981 -0.182", "O 3.863 0.570 0.322", "Si 2.859 1.823 0.636", "O 1.973 2.131 -0.716", "O 1.779 1.358 1.784", "O 2.803 -1.815 0.853", "Si 1.186 -2.098 0.849", "O 0.715 -1.968 -0.731", "O 0.434 -0.929 1.698", "F -3.099 0.700 2.367", "F -3.190 -1.496 1.644", "O -3.438 2.236 0.099", "O -2.237 -1.872 -0.886", "O -2.921 0.505 -2.061", "H -1.645 1.053 2.739", "H -0.243 2.607 -1.930", "H 1.229 -1.956 -3.254", "H 5.105 -1.562 -0.267", "H 3.632 2.984 1.056", "H 0.862 -3.410 1.396", "H -3.154 -0.502 1.978", "H -3.310 1.680 0.895", "H -3.203 1.655 -0.657", "H -1.270 -1.961 -0.832", "H -2.537 -1.753 0.041", "H -2.622 -0.360 -1.684", "H -2.323 0.685 -2.801"], "saddle 1": ["O -0.279 1.678 3.181", "Si 0.127 0.919 1.792", "O -0.293 1.531 0.319", "Si 0.503 1.886 -1.057", "O 0.519 0.550 -2.015", "Si 1.089 -0.979 -1.945", "O 2.696 -0.949 -1.615", "Si 3.527 -1.030 -0.195", "O 3.810 0.489 0.329", "Si 2.875 1.784 0.721", "O 2.050 2.242 -0.635", "O 1.763 1.337 1.810", "O 2.517 -1.785 0.859", "Si 0.878 -1.918 0.910", "O 0.386 -1.743 -0.663", "O 0.242 -0.723 1.796", "F -2.005 0.500 1.857", "F -2.919 -1.636 1.633", "O -3.477 1.734 -0.132", "O -2.454 -2.207 -1.026", "O -2.726 0.197 -2.364", "H -1.213 1.575 3.416", "H -0.124 2.984 -1.784", "H 0.801 -1.671 -3.196", "H 4.785 -1.752 -0.349", "H 3.744 2.859 1.192", "H 0.472 -3.215 1.439", "H -2.494 -0.711 1.743", "H -2.922 1.352 0.578", "H -3.204 1.241 -0.937", "H -1.481 -2.231 -0.972", "H -2.726 -2.038 -0.100", "H -2.631 -0.677 -1.911", "H -1.834 0.407 -2.680"], "intermediate 1": ["O 1.369 2.178 0.666", "Si 1.317 0.542 1.039", "O 0.330 0.330 -0.434", "Si 0.291 -0.554 -1.781", "O -1.017 -1.558 -1.711", "Si -1.614 -2.527 -0.540", "O -0.503 -3.699 -0.211", "Si 0.711 -3.743 0.900", "O 2.079 -3.172 0.216", "Si 2.619 -1.797 -0.505", "O 1.654 -1.483 -1.801", "O 2.479 -0.554 0.526", "O 0.247 -2.736 2.109", "Si -0.777 -1.436 2.136", "O -1.786 -1.671 0.851", "O 0.087 -0.085 1.990", "F -2.867 1.672 2.219", "F 2.252 0.858 2.445", "O -2.145 1.478 -0.085", "O -1.785 3.802 -1.430", "O 0.877 3.332 -1.738", "H 1.862 2.707 1.311", "H 0.189 0.222 -3.016", "H -2.880 -3.108 -0.974", "H 0.936 -5.101 1.385", "H 4.002 -2.004 -0.927", "H -1.549 -1.418 3.376", "H -0.815 3.695 -1.609", "H -2.546 1.601 1.260", "H -2.076 2.347 -0.561", "H -2.208 3.782 -2.303", "H 1.427 4.129 -1.769", "H 1.090 2.903 -0.871", "H -1.249 1.071 -0.162"], "saddle 2": ["O 0.167 1.184 2.112", "Si -0.058 0.175 0.722", "O 1.100 1.134 -0.150", "Si 1.568 1.434 -1.654", "O 3.042 0.733 -1.922", "Si 3.654 -0.758 -1.667", "O 2.863 -1.834 -2.633", "Si 1.520 -2.743 -2.335", "O 0.200 -1.913 -2.816", "Si -0.519 -0.515 -2.300", "O 0.487 0.736 -2.688", "O -0.685 -0.568 -0.707", "O 1.480 -2.964 -0.710", "Si 2.092 -2.072 0.547", "O 3.350 -1.228 -0.126", "O 0.996 -1.098 1.182", "F -1.460 1.776 0.088", "F -1.409 -0.466 1.557", "O -3.309 2.137 1.491", "O -1.837 2.001 3.652", "O -4.085 -0.415 1.318", "H 0.820 1.874 1.937", "H 1.703 2.860 -1.964", "H 5.085 -0.756 -1.956", "H 1.586 -4.017 -3.047", "H -1.782 -0.383 -3.031", "H 2.620 -2.983 1.565", "H -1.043 1.706 3.116", "H -2.389 1.976 0.769", "H -2.866 2.161 2.398", "H -1.581 2.845 4.055", "H -3.121 -0.604 1.305", "H -4.408 -0.671 0.441", "H -3.781 1.257 1.450"], "intermediate 2": ["O -1.134 -0.083 2.387", "Si 0.307 0.060 1.374", "O 1.752 0.089 0.365", "Si 2.764 1.192 -0.193", "O 2.844 1.056 -1.844", "Si 1.678 0.867 -2.969", "O 0.812 2.264 -3.090", "Si -0.545 2.739 -2.283", "O -0.110 3.552 -0.937", "Si 0.591 3.046 0.478", "O 2.172 2.697 0.152", "O -0.146 1.716 0.975", "O -1.326 1.359 -1.865", "Si -0.807 -0.194 -1.633", "O 0.614 -0.280 -2.477", "O -0.657 -0.590 -0.079", "F 0.670 -1.578 1.796", "F 1.244 0.590 2.721", "O -1.888 -2.766 0.414", "O -2.561 -2.204 2.778", "O 0.357 -4.014 0.772", "H -1.655 0.729 2.343", "H 4.141 1.090 0.305", "H 2.282 0.522 -4.254", "H -1.376 3.593 -3.128", "H 0.525 4.176 1.411", "H -1.771 -1.108 -2.257", "H -3.489 -1.948 2.890", "H -1.107 -3.410 0.488", "H -1.425 -1.859 0.206", "H -2.036 -1.337 2.700", "H 0.861 -4.178 -0.041", "H 0.682 -3.151 1.117", "H -2.260 -2.638 1.378"], "saddle 3": ["O -1.234 0.027 2.355", "Si 0.224 0.247 1.413", "O 1.650 0.305 0.399", "Si 2.582 1.440 -0.236", "O 2.733 1.150 -1.861", "Si 1.628 0.765 -2.996", "O 0.636 2.057 -3.248", "Si -0.791 2.464 -2.533", "O -0.496 3.430 -1.252", "Si 0.218 3.123 0.210", "O 1.834 2.904 -0.057", "O -0.395 1.767 0.804", "O -1.447 1.052 -2.008", "Si -0.802 -0.425 -1.670", "O 0.659 -0.436 -2.433", "O -0.673 -0.692 -0.067", "F 0.713 -1.309 1.951", "F 1.057 0.992 2.705", "O -1.620 -2.837 0.538", "O -2.559 -2.166 2.891", "O 0.816 -3.838 1.048", "H -1.831 0.777 2.234", "H 3.939 1.515 0.313", "H 2.300 0.376 -4.233", "H -1.671 3.147 -3.478", "H 0.016 4.311 1.045", "H -1.651 -1.475 -2.236", "H -2.041 -1.310 2.773", "H -0.807 -3.396 0.676", "H -1.160 -1.747 0.260", "H -2.141 -2.625 3.636", "H 0.981 -2.917 1.347", "H 1.368 -3.955 0.261", "H -2.033 -2.721 1.450"], "the products' complex": ["O 1.372 -1.835 0.736", "Si 1.927 -0.363 1.005", "O 1.559 0.704 -0.177", "Si 0.719 2.115 -0.195", "O -0.789 1.852 -0.759", "Si -2.230 1.236 -0.315", "O -2.600 1.744 1.203", "Si -2.392 1.020 2.666", "O -0.920 1.419 3.250", "Si 0.615 1.693 2.778", "O 0.608 2.566 1.386", "O 1.323 0.255 2.392", "O -2.443 -0.591 2.374", "Si -2.364 -1.503 1.001", "O -2.093 -0.404 -0.214", "O -1.176 -2.595 1.061", "F 1.608 -2.784 -1.436", "F 3.524 -0.385 1.134", "O -0.426 -1.369 -2.446", "O 3.267 -1.002 -2.638", "O 1.106 0.730 -3.338", "H 1.503 -2.292 -0.239", "H 1.383 3.136 -0.995", "H -3.250 1.639 -1.277", "H -3.421 1.432 3.616", "H 1.340 2.378 3.842", "H -3.628 -2.211 0.797", "H 2.608 -0.331 -2.915", "H 0.292 -1.937 -2.074", "H -0.972 -1.114 -1.682", "H -0.222 -2.322 1.006", "H 2.717 -1.697 -2.210", "H 0.975 0.792 -4.296", "H 0.481 0.022 -3.041"], "saddle 4": ["O -0.550 0.584 2.384", "Si 0.709 0.655 1.159", "O 1.882 1.057 -0.063", "Si 1.987 1.174 -1.658", "O 2.809 -0.124 -2.272", "Si 2.694 -1.745 -2.141", "O 1.239 -2.238 -2.740", "Si -0.216 -2.428 -1.992", "O -1.070 -1.047 -2.141", "Si -0.859 0.487 -1.562", "O 0.465 1.136 -2.304", "O -0.559 0.419 0.009", "O 0.119 -2.701 -0.406", "Si 1.446 -2.327 0.525", "O 2.688 -2.174 -0.559", "O 1.203 -0.983 1.346", "F 0.218 2.724 0.995", "F 1.773 1.251 2.333", "O -2.005 3.279 0.487", "O -3.021 1.470 2.003", "O -1.857 -1.884 1.900", "H -0.207 0.720 3.277", "H 2.686 2.378 -2.115", "H 3.794 -2.377 -2.864", "H -0.964 -3.537 -2.578", "H -2.057 1.249 -1.918", "H 1.732 -3.448 1.421", "H -3.507 0.776 1.532", "H -0.863 3.018 0.738", "H -2.217 4.168 0.817", "H -2.111 1.086 2.174", "H -1.459 -2.191 1.070", "H -1.385 -1.043 2.094", "H -2.539 2.614 1.047"], "intermediate 3": ["O 2.713 -0.989 0.503", "Si 0.781 -1.323 0.768", "O 0.563 0.005 -0.323", "Si 0.510 1.603 -0.359", "O -1.017 2.079 -0.781", "Si -2.491 1.634 -0.240", "O -2.653 2.124 1.325", "Si -2.359 1.322 2.735", "O -0.810 1.563 3.182", "Si 0.687 1.257 2.547", "O 0.817 2.157 1.166", "O 0.843 -0.294 2.180", "O -2.597 -0.263 2.395", "Si -2.353 -1.116 0.994", "O -2.597 -0.005 -0.220", "O -0.889 -1.738 0.934", "F 0.912 -2.361 -0.615", "F 1.309 -2.623 1.717", "O -0.917 -1.579 -2.492", "O 3.314 -0.399 -1.991", "O 1.166 -0.187 -3.683", "H 2.950 -0.800 -0.460", "H 1.434 2.225 -1.309", "H -3.524 2.229 -1.083", "H -3.255 1.784 3.791", "H 1.668 1.722 3.531", "H -3.376 -2.159 0.894", "H 2.525 -0.334 -2.591", "H -0.304 -1.911 -1.800", "H -1.505 -0.972 -2.012", "H 3.261 -1.736 0.790", "H 3.901 -1.045 -2.411", "H 0.366 -0.617 -3.294", "H 0.925 0.746 -3.788"], "saddle 5": ["O 2.337 -0.863 -1.277", "Si 1.779 0.165 0.095", "O 1.479 1.539 -0.986", "Si 0.361 2.009 -2.024", "O -0.422 3.356 -1.455", "Si -1.126 3.731 -0.032", "O -2.450 2.770 0.184", "Si -2.582 1.308 0.935", "O -2.392 0.125 -0.174", "Si -1.088 -0.362 -1.072", "O -0.777 0.818 -2.184", "O 0.180 -0.525 -0.117", "O -1.370 1.248 2.034", "Si 0.116 1.995 2.089", "O -0.109 3.386 1.204", "O 1.290 1.092 1.518", "F 2.152 -1.175 1.206", "F 3.397 0.694 0.305", "O 0.928 -3.403 0.844", "O -1.684 -3.160 1.365", "O 1.491 -3.206 -1.494", "H 3.294 -0.801 -1.402", "H 0.877 2.363 -3.352", "H -1.510 5.141 -0.033", "H -3.891 1.173 1.571", "H -1.491 -1.589 -1.768", "H 0.378 2.381 3.480", "H -1.911 -2.272 1.686", "H 1.351 -2.536 1.113", "H -0.054 -3.303 1.013", "H -2.247 -3.291 0.585", "H 0.716 -3.209 -2.079", "H 1.851 -2.211 -1.456", "H 1.130 -3.387 -0.322"]}, "run_times": ["search by a learned potential (OrbMol-v2) plus a model of solvation (34 atoms): 778 s on 32 vCPUs (AMD EPYC).", "convergence of saddles, with the descents to their ends, by B3LYP-D4 in C-PCM water, in PySCF, 7 runs (34 atoms): 1,266 to 2,606 s each on 32 vCPUs (AMD EPYC, Intel Xeon).", "relaxation of the lowest candidates by B3LYP-D4 in C-PCM water, in PySCF, 5 runs (34 atoms): 1,011 to 1,540 s each on 32 vCPUs (AMD EPYC).", "vibrations by B3LYP-D4 in C-PCM water, in PySCF, 22 runs (22 to 34 atoms): 640 to 1,778 s each on 32 vCPUs (AMD EPYC, Intel Xeon).", "def2-TZVPD single points in PySCF, in four functionals in SMD water, and in ωB97M-V also in C-PCM and a vacuum, 12 runs (34 atoms): 920 to 1,902 s each on 16 vCPUs (AMD EPYC, Intel Xeon).", "search by a learned potential (OrbMol-v2) plus a model of solvation, 3 runs (12 to 24 atoms): 291 to 333 s each on 16 vCPUs (AMD EPYC, Intel Xeon).", "relaxation of the lowest candidates by B3LYP-D4 in C-PCM water, in PySCF, 2 runs (22 to 24 atoms): 322 to 444 s each on 16 vCPUs (AMD EPYC).", "relaxation of the lowest candidates by B3LYP-D4 in C-PCM water, in PySCF, 2 runs (2 to 12 atoms): 12 to 105 s each on 4 vCPUs (AMD EPYC).", "vibrations by B3LYP-D4 in C-PCM water, in PySCF, 2 runs (2 to 12 atoms): 7 to 189 s each on 4 vCPUs (AMD EPYC).", "search by a learned potential (OrbMol-v2) plus a model of solvation (2 atoms): 11 s on 4 vCPUs (AMD EPYC).", "def2-TZVPD single points in PySCF, in four functionals in SMD water, and in ωB97M-V also in C-PCM and a vacuum, 2 runs (22 to 24 atoms): 716 to 783 s each on 8 vCPUs (AMD EPYC).", "def2-TZVPD single points in PySCF, in four functionals in SMD water, and in ωB97M-V also in C-PCM and a vacuum, 2 runs (2 to 12 atoms): 11 to 116 s each on 4 vCPUs (AMD EPYC, Intel Xeon)."]}